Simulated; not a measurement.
{"formula": "Ni5GaAl2", "space_group": "Cmmm", "property": "relaxed structure and formation energy", "method": {"name": "r²SCAN", "program": "dft", "known_error": "On alloys and other crystals with few anions or none in our tests, it missed measured formation enthalpies by 0.05 eV per atom and volumes by 1.5% on average. Its competing phases and elements may have used one too. Put on one zero, their energies agreed within 0.13 meV per atom in nine of ten, but about one magnetic run in fifty ended in another state."}, "notes": ["A learned potential took the relaxation's first steps, and DFT finished it. No distortion of lower symmetry was looked for, except any that an order of spins or orbitals brings, so the crystal may be unstable against one.", "The hull is built from a list of measured and predicted phases of these elements, in the same method. Most of those were relaxed by a learned potential and then loosely by DFT, which in a few left the potential's cell as it was.", "In our tests the cohesive energies of 22 transition metals missed by 0.4 eV per atom on average, and a compound carries its elements' errors in proportion.", "The states at the Fermi level are averaged over about 0.1 eV.", "A label such as Ni1 counts that element's sites, in the structure's order.", "The formation energy is relative to ferromagnetic fcc Ni, α-Ga and fcc Al.", "Our list of phases has no other structure of this formula, so none was compared."], "structure": {"cell": {"a": 6.645, "b": 7.404, "c": 3.698}, "sites": [["Ni", "2a", 0, 0, 0], ["Ni", "4e", 0.25, 0.25, 0], ["Ni", "4h", 0.2738, 0, 0.5], ["Ga", "2b", 0.5, 0, 0], ["Al", "4j", 0, 0.2203, 0.5]], "relaxed_in": "r²SCAN", "before_relaxation": {"source": "a calculated one from the Open Quantum Materials Database", "space_group": "Cmmm", "cell": {"a": 6.712, "b": 7.501, "c": 3.741}, "sites": [["Ni", "2a", 0, 0, 0], ["Ni", "4e", 0.25, 0.25, 0], ["Ni", "4h", 0.2756, 0, 0.5], ["Ga", "2b", 0.5, 0, 0], ["Al", "4j", 0, 0.218, 0.5]]}}, "values": {"formation_energy_eV_per_atom": -0.502, "energy_above_hull_meV_per_atom": 0, "cohesive_energy_eV_per_atom": 4.66, "band_gap_eV": 0.0, "states_at_fermi_level_per_eV_per_atom": 0.48, "unenhanced_sommerfeld_coefficient_mJ_per_K2_per_mol_of_atoms": 1.14, "density_g_per_cm3": 7.61, "volume_Å3_per_atom": 11.37, "magnetic_order": "none", "dimensions_of_bonding": 3, "is_polar": false, "nearest_neighbours_Å": {"Ni–Ga": 2.38, "Ni–Al": 2.44, "Ni–Ni": 2.49}, "neighbours": {"Ni1": "4 Al at 2.47 Å and 8 Ni (4 at 2.49 and 4 at 2.59 Å) [cuboctahedron]", "Ni2": "6 Ni (2 at 2.49 and 4 at 2.62 Å), 2 Ga at 2.49 Å and 4 Al at 2.50 Å [cuboctahedron]", "Ni3": "2 Ga at 2.38 Å, 4 Al (2 at 2.44 and 2 at 2.56 Å) and 6 Ni (2 at 2.59 and 4 at 2.62 Å)", "Ga": "8 Ni (4 at 2.38 and 4 at 2.49 Å) and 4 Al at 2.78 Å [cuboctahedron]", "Al": "10 Ni at 2.44 to 2.56 Å and 2 Ga at 2.78 Å [cuboctahedron]"}, "shortest_distances_of_other_pairs_Å": {"Al–Al": 3.26, "Ga–Ga": 3.7}, "lowest_mixture_of_other_formulas": [{"formula": "Ni10Ga3Al3", "space_group": "Pm", "share_of_atoms": 0.667, "formation_energy_eV_per_atom": -0.466, "structure_is_from": "the Materials Project"}, {"formula": "Ni5Al3", "space_group": "Cmmm", "share_of_atoms": 0.333, "formation_energy_eV_per_atom": -0.559, "structure_is_from": "the Materials Project"}], "energy_above_that_mixture_meV_per_atom": -5}, "notes_on_the_results": {"notes": ["The relaxed crystal is itself among the listed phases, one from OQMD.", "No lower state came from starting with parallel spins."]}, "run_times": {"relaxation_and_ground_state": ["The learned potential PET-OMat, first guess at the structure, which DFT may not use (8 atoms): 9 s on 4 vCPUs (Intel Xeon).", "r²SCAN single point, 5 runs (8 atoms): from 6 s (90 k-points, spin-polarised) to 38 s (1,000 k-points) on 4 vCPUs, summing to 87 s.", "r²SCAN relaxation, 2 runs (8 atoms): 20 s (448 k-points, 5 steps) and 28 s (1,000 k-points, 4 steps) on 4 vCPUs (Intel Xeon).", "r²SCAN single point with band energies (8 atoms, 512 k-points, bands at 382 k-points): 19 s on 4 vCPUs (Intel Xeon 6975P-C).", "Together these used 11 vCPU-minutes."]}}